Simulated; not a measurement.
{"formula": "SrS4O13", "space_group": "C2/c", "property": "spin–orbit splittings at the band edges", "method": {"name": "r²SCAN with spin–orbit coupling", "program": "dft", "known_error": "In our tests on 11 semiconductors with no atom heavier than tellurium, r²SCAN's split-off energies were typically 5% under the measured ones (in Carrier and Wei, arXiv:cond-mat/0403409), while its gaps are usually too narrow, and its spin splittings have had only one test against measurement (Sakano et al., arXiv:1205.3005)."}, "notes": ["The bands, and so the gap, were made self-consistent with spin–orbit coupling, with no atom moved.", "The crystal has an inversion, which with time reversal keeps every level twofold, so no band's spins are split.", "The remaining notes are on the crystal's structure and ground state.", "The gap in r²SCAN is typically 20 to 30% too narrow, by our tests."], "values": {"r²SCAN_gap_without_the_coupling_eV": 5.73, "r²SCAN_gap_with_the_coupling_eV": 5.73, "valence_top_at": "Γ", "conduction_bottom_at": "Γ", "valence_spin_splitting_meV": 0, "valence_spin_splitting_coefficient_α_eV_Å": 0, "conduction_spin_splitting_meV": 0, "conduction_spin_splitting_coefficient_α_eV_Å": 0}, "structure": {"cell": {"a": 9.079, "b": 11.556, "c": 9.392, "beta": 98.34}, "sites": [["Sr", "4e", 0, 0.1926, 0.25], ["S", "8f", 0.1006, 0.3307, 0.8845], ["S", "8f", 0.2389, 0.0534, 0.5778], ["O", "4e", 0, 0.6045, 0.25], ["O", "8f", 0.006, 0.2611, 0.9577], ["O", "8f", 0.1254, 0.0072, 0.1388], ["O", "8f", 0.1456, 0.4373, 0.9756], ["O", "8f", 0.1537, 0.3837, 0.3256], ["O", "8f", 0.1987, 0.1017, 0.4371], ["O", "8f", 0.2223, 0.2775, 0.8298]], "relaxed_in": "r²SCAN", "starting_structure": "a guess, made by putting other elements into another crystal's structure, and relaxing or resizing it with learned potentials"}, "ground_state": {"method": "r²SCAN", "program": "dft", "energy_above_hull_meV_per_atom": 0, "magnetic_order": "none"}, "notes_on_the_results": {"notes": ["Without the coupling, neither edge is a threefold level that lies clear of the other bands, so no split-off energy is given."]}, "run_times": {"this_property": ["r²SCAN+SOC single point with band energies (36 atoms, 18 k-points, with a search for the band edges over many further k-points): 28 s on 16 vCPUs (AMD EPYC)."]}}